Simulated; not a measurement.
{"formula": "BaY2Te4", "space_group": "Pnma", "property": "point defect", "of": {"defect": "K on Ba's site"}, "method": {"name": "r²SCAN+rVV10 supercell at one k-point, searched from several starting structures in PBEsol, corrected for its size, and set against HSE06's band edges", "program": "VASP 6.6.1, with our DFT code for the band edges and the permittivity, and pydefect 0.10.1 for the correction", "known_error": "Twenty-four acceptors' levels were 0.26 eV from measured ones on average, and mostly too deep; formation energies were 0.5 eV off for Schottky and Frenkel pairs, nearly all in halides, and a like calculation of neutral oxygen vacancies was 0.8 eV off."}, "notes": ["Charges from +1 to −1 were calculated, in a supercell of 84 atoms whose images lie 13.4 Å apart. There, at one mean-value k-point, away from Γ, VASP relaxed eight defect structures with PBEsol, and then, with r²SCAN+rVV10, the best at each charge that the defect held. A relaxation stops, often at its first step in the second functional, once it is predicted to gain under 4 meV more in the first or 8 meV in the second, and that gain is counted. One that runs out of steps may have up to 50 meV left. The size correction (after Kumagai and Oba) uses a static permittivity of 14.2 to 15.8 by axis.", "Only the nearest neighbours are listed, so longer bonds may be left out.", "The remaining notes are on the crystal's structure and ground state.", "Without spin–orbit coupling, a narrow gap in r²SCAN+rVV10 of a compound of Sb, Te, Hg or Tl can be too wide as well as too narrow.", "With spin–orbit coupling a gap in r²SCAN+rVV10 is usually too narrow, so it needn't be nearer the real one than the gap without."], "caution": "The crystal's structure or ground state is in some doubt; see the notes after the results.", "values": {"host_band_gap_eV": 1.41, "stable_charges": [0, -1], "transition_levels": [{"charges": "0/-1", "above_valence_band_eV": 0.03, "below_conduction_band_eV": 1.38, "kind": "shallow acceptor"}], "formation_energy_with_fermi_level_at_valence_band_top_eV": {"0": 0.63, "-1": 0.66}, "formation_energy_with_fermi_level_in_mid_gap_eV": -0.04, "growth_for_these_energies": {"favours_the_defect": "most", "chemical_potentials_from_elements_at_0_K_eV": {"K": -2.41, "Ba": -4.45}, "in_equilibrium_with": ["solid Y₂Te₃ from the Materials Project", "solid YTe₃ from the Materials Project", "solid KYTe₂ from the Materials Project"]}}, "structure": {"cell": {"a": 13.708, "b": 4.458, "c": 16.193}, "sites": [["Ba", "4c", 0.2385, 0.25, 0.1695], ["Y", "4c", 0.059, 0.25, 0.3906], ["Y", "4c", 0.0815, 0.25, 0.9036], ["Te", "4c", 0.0914, 0.25, 0.5765], ["Te", "4c", 0.2956, 0.25, 0.8387], ["Te", "4c", 0.3723, 0.25, 0.5292], ["Te", "4c", 0.4726, 0.25, 0.284]], "relaxed_in": "r²SCAN+rVV10", "starting_structure": "a measured one from the Crystallography Open Database"}, "ground_state": {"method": "r²SCAN+rVV10", "program": "our DFT code", "energy_above_hull_meV_per_atom": 0, "magnetic_order": "none"}, "notes_on_the_results": {"notes": ["Aligned by the mean electrostatic potential, HSE06's valence-band top lies 0.22 eV below r²SCAN+rVV10's, and its conduction-band bottom 0.11 eV above r²SCAN+rVV10's, whose gap is 1.08 eV with the supercell's settings. These values leave out spin–orbit coupling, which narrows the ground state's gap by 0.20 eV. Unless it is said below, a deep level stays put while those edges move, so its depth changes by that edge's shift.", "The level (0/−1) is shallow: no deeper state of its hole was found by a search that began in PBEsol, and a hydrogen-like model with a calculated band mass of 0.52 free-electron masses binds it by roughly 0.032 eV.", "At a charge of −1, it has 8 Te at 3.56 to 3.77 Å and 1 Y at 4.27 Å, where Ba had 8 Te at 3.53 to 3.72 Å and 1 Y at 4.34 Å.", "With the Fermi level less than 0.75 eV below the conduction-band bottom its energy is below zero, so it would form until it had pushed the Fermi level back.", "The remaining notes are on the crystal's structure and ground state.", "The ground state's band edges weren't searched for again with spin–orbit coupling, so its gap with that may be too wide."]}, "run_times": {"this_property": ["Our DFT code, r²SCAN single point (28 atoms, 12 k-points): 37 s on 4 vCPUs (AMD EPYC).", "Our DFT code, r²SCAN single point (28 atoms, 60 k-points): 29 s on 16 vCPUs (AMD EPYC).", "Our DFT code, r²SCAN single point with band energies, 2 runs (28 atoms, 12 k-points): 16 s (bands at 7 k-points) and 62 s (bands at 76 k-points) on 16 vCPUs (AMD EPYC).", "Our DFT code, HSE06 single point with band energies (28 atoms, 6 k-points, bands at 2 k-points): 6.2 min on 32 vCPUs (Intel Xeon).", "Our DFT code, r²SCAN single point with band energies (28 atoms, 24 k-points, bands at 4 k-points): 62 s on 4 vCPUs (Intel Xeon Platinum 8259CL).", "Our DFT code, r²SCAN DFPT Γ-point phonons, permittivity and Born charges with their ground state (28 atoms, 24 k-points, further k-points of its own for the field's response): 13 s on one H100 GPU.", "pydefect, finite-size charge corrections, 10 runs: 2 to 4 s each on 4 vCPUs (AMD EPYC), summing to 29 s.", "Its runs, timed or not, include those on the perfect crystal, and any on an element, but not those behind its hull of competing phases."]}}